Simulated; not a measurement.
{"formula": "PtB2S4O16", "space_group": "P-1", "property": "refractive index and optical absorption", "method": {"name": "r²SCAN+rVV10 by independent particles, moved to HSE06's gap, without excitons, local fields, phonons or spin–orbit coupling", "program": "dft", "known_error": "In our tests on 54 crystals with direct gaps over 1.2 eV, it missed the refractive index measured below the gap by 3% on average, while Abbe numbers were about a quarter too high, and absorption near the edge was often only half the measured."}, "notes": ["Local fields would lower the index and the absorption most for light polarised perpendicular to its layers. In our tests on four layered semiconductors, that index less the one within the layers was 0.2 to 0.6 too high, so a large birefringence may be half the real one, and a small one many times too small or of the wrong sign. If p, d or f levels of Pt form a band edge, spin–orbit coupling mixes them, which can brighten a weak or forbidden transition, though not one that parity forbids, and can shrink the spread between polarisations.", "If this gap lies between the filled and the empty d levels of Pt, excitations within that shell can absorb light far below it.", "The onsets share the error of HSE06's gap. We have no test on such crystals, and in our tests on nine compounds of Pd, Pt or Ir without moments, none an oxide, fluoride or chloride, HSE06 missed the measured gap by 0.3 eV on average, either way.", "Coordinates of k are in the reciprocal axes of the conventional cell.", "The remaining notes are on the crystal's structure and ground state.", "In our tests on compounds of Rh, Ir, Pd, Pt or Au with oxygen or a halogen, the gap in r²SCAN+rVV10 was typically 30 to 50% narrower than HSE06's, which may itself be too wide.", "With spin–orbit coupling a gap in r²SCAN+rVV10 is usually too narrow, so it needn't be nearer the real one than the gap without."], "caution": "Some of these results are doubtful; see the notes after them.", "structure": {"cell": {"a": 5.354, "b": 7.218, "c": 7.866, "alpha": 73.12, "beta": 82.62, "gamma": 98.62}, "sites": [["Pt", "1a", 0, 0, 0], ["B", "2i", 0.0966, 0.2844, 0.4789], ["S", "2i", 0.0713, 0.4258, 0.7651], ["S", "2i", 0.2674, 1.031, 0.3193], ["O", "2i", 0.064, 0.0878, 0.2146], ["O", "2i", 0.1113, 0.4421, 0.3099], ["O", "2i", 0.1184, 0.749, 0.1127], ["O", "2i", 0.1704, 0.8197, 0.4523], ["O", "2i", 0.2068, 0.3709, 0.6076], ["O", "2i", 0.2757, 0.1589, 0.4433], ["O", "2i", 0.2608, 0.515, 0.8416], ["O", "2i", 0.5144, 1.0416, 0.2263]], "relaxed_in": "r²SCAN+rVV10", "starting_structure": "a guess, made by putting other elements into another crystal's structure, and relaxing or resizing it with learned potentials"}, "values": {"refractive_index_at_long_wavelengths": 1.65, "electronic_permittivity": 2.72, "refractive_index_at_589_nm": 1.66, "refractive_index_at_589_nm_by_polarisation": {"at 38° from a": 1.64, "at 5° from b": 1.66, "at 32° from c": 1.69}, "birefringence_at_long_wavelengths": 0.044, "birefringence_at_589_nm": 0.048, "abbe_number": 67, "onset_of_direct_absorption_at_1_per_μm_eV": 6.34, "onset_above_band_gap_eV": 1.86, "onset_of_direct_absorption_at_10_per_μm_eV": 6.63, "direct_absorption_at_589_nm_per_μm": 0, "efficiency_of_an_ideal_solar_cell_0.5_μm_thick_by_direct_absorption_percent": 0.0}, "ground_state": {"method": "r²SCAN+rVV10", "program": "dft", "energy_above_hull_meV_per_atom": 6, "magnetic_order": "none"}, "notes_on_the_results": {"notes": ["Every transition is moved up by 1.56 eV, which makes the least direct gap 4.48 eV, as in HSE06. That is also its band gap.", "The transition across r²SCAN+rVV10's least direct gap, at the zone-boundary point k = (0.5, 0, 0.5), is forbidden or nearly so: its Kane energy 2|p|²/m is under 0.01 eV. No transition at that point up to 3.0 eV higher has a mean Kane energy of 1 eV.", "Direct absorption that is under 1 per μm, but can still matter in a thick piece, begins at the least direct gap of 4.48 eV.", "Some polarisation reaches 1 per μm at 4.97 eV, but from 5.01 to 6.32 eV none does, and only at 7.09 eV do they all. The first polarisation lies at 47° from c and the last at 28° from a, 77° apart. In between, the strongest absorption falls back to 0.00 per μm, at 5.28 eV.", "Up to 11 eV, the mean ε₂, smoothed, has peaks of 0.90 at 6.9 eV, 0.86 at 7.6 eV and 1.4 at 8.8 eV.", "Spin–orbit coupling, which is left out, narrows the least direct gap by 0.18 eV, and may move the onsets by as much.", "A weaker band lies below the main absorption, and the onset at 1 per μm may be either's.", "The remaining notes are on the crystal's structure and ground state.", "The crystal's relaxation moved far from the starting structure."]}, "run_times": {"this_property": ["HSE06 single point with band energies (23 atoms, 45 k-points, bands at 8 k-points): 41 s on 16 vCPUs (AMD EPYC).", "r²SCAN+rVV10 single point with independent-particle optics, 2 runs (23 atoms, 72 k-points): 19 s (1 k-point for the optics, 40 empty bands) and 3.4 min (69 empty bands) on 16 vCPUs (AMD EPYC).", "Together these used 70 vCPU-minutes."]}}